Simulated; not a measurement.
{"formula": "Mn3Ta2S8", "space_group": "Pbam", "property": "surface energy and work function", "of": {"face": "(1 0 0)", "termination": "S, with Mn at 0.66 Å, S at 2.04 Å, S at 2.20 Å, Ta at 2.47 Å and S at 4.26 Å beneath it as cut"}, "method": {"name": "r²SCAN on a slab", "program": "dft", "known_error": "In our r²SCAN tests on four faces of Fe and Ni, work functions were 0.25 to 1.0 eV too low, and Fe's mean surface energy matched measurement; other magnets' are untested."}, "notes": ["The slab was started in the crystal's magnetic order, and no other was tried at the face.", "The surface stress is rough: in our test on one face of a metal, it went from 0.8 to 1.9 N/m with the mesh and the thickness.", "The moments are sizes, for each element's outermost atoms, however deep those lie. Each is within a sphere whose radius is about 0.4 of its atom's shortest bond, so a change in that bond at the face changes the value by that alone.", "The cut isn't flat, but goes round some atoms.", "The cut breaks 4.0 Mn–S (2.46 Å) bonds per nm², for the two new faces together.", "The slab is bare and stoichiometric. A learned potential (PET-OMat) chose its cut and starting positions, from which r²SCAN relaxed it. A reconstruction may have been missed, and no other thickness was tried.", "The values leave out spin–orbit coupling.", "The remaining notes are on the crystal's structure and ground state.", "Without a U, r²SCAN can turn an insulating sulfide or selenide with moments into a metal, as r²SCAN did GaV₄S₈ in our tests, though most such metals had no gap in HSE06 either.", "r²SCAN can give a metal moments that are too large, or that the real one lacks, and can choose the wrong order."], "caution": "Some of these results are doubtful; see the notes after them.", "structure": {"cell": {"a": 10.694, "b": 14.803, "c": 3.337}, "sites": [["Mn", "2a", 0, 0, 0], ["Mn", "4g", 0.1431, 0.2714, 0], ["Ta", "4h", 0.1875, 0.8794, 0.5], ["S", "4g", 0.0207, 0.8451, 0], ["S", "4g", 0.2134, 1.0009, 0], ["S", "4h", 0.0814, 0.3704, 0.5], ["S", "4h", 0.2283, 0.715, 0.5]], "relaxed_in": "r²SCAN", "starting_structure": "a guess, made by putting other elements into another crystal's structure, and relaxing or resizing it with learned potentials", "slab": {"atoms": 26, "thickness_A": 10.7, "surface_cell": {"a": 3.34, "b": 14.8, "gamma": 90.0}}}, "values": {"surface_energy_J_per_m2": 0.25, "work_function_eV": 5.05, "tensile_surface_stress_averaged_over_directions_N_per_m": 0.0, "outer_atoms_move_out_from_slab_middle_A": {"S": 0.02}, "moment_within_spheres_of_topmost_atoms_μB": {"Mn": 3.26}, "their_moment_within_spheres_in_the_crystal_μB": {"Mn": 3.17}}, "ground_state": {"method": "r²SCAN", "program": "dft", "energy_above_hull_meV_per_atom": 67, "magnetic_order": "ferromagnetic"}, "notes_on_the_results": {"notes": ["The atoms of so soft a crystal can stay where the learned potential left them, with forces under the limit, so the outer atoms' moves are unsure."]}, "run_times": {"this_property": ["The learned potential PET-OMat, first guess at the structure, which DFT may not use (26 atoms): 8 s on 4 vCPUs (AMD EPYC).", "The learned potential PET-OMat, screening and relaxations of candidate slabs, 4 runs: from 49 s (at most 96 atoms, 1 face) to 6.4 min (at most 152 atoms, 5 faces) on 16 vCPUs, summing to 12 min.", "r²SCAN relaxation in a fixed cell, 3 runs (spin-polarised, cell with vacuum, 5 steps): from 71 s (26 atoms, 44 k-points) to 2.2 min (52 atoms, 22 k-points) on 16 vCPUs (AMD EPYC), summing to 4.8 min.", "r²SCAN single point, 6 runs (spin-polarised): from 64 s (26 atoms, 476 k-points) to 2.1 min (52 atoms, 51 k-points, cell with vacuum) on 16 vCPUs (AMD EPYC), summing to 8.9 min.", "Together these used 6.9 vCPU-hours.", "These runs were for 3 cuts of its faces together."]}}